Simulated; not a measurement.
{"formula": "K3SmAs2S8", "space_group": "C2/c", "property": "relaxed structure and ground state", "method": {"name": "r²SCAN", "program": "our DFT code", "in_general": "The crystal is relaxed with density functional theory in our DFT code, a plane-wave PAW code, using r²SCAN, a meta-GGA functional, with spin. DFT starts from a learned potential's guess (PET-MAD or PET-OMat) where that lies near the starting structure, and from the starting structure too where the guess goes far. A few collinear magnetic orders are tried wherever a moment survives, and the relaxation keeps the starting symmetry unless such an order lowers it. All this is at 0 K, for perfectly ordered crystals, without zero-point energy, spin–orbit coupling, a Hubbard U or long-range dispersion forces.", "caveats": ["Sm's empty 4f level may really lie below the conduction band, and narrow the gap.", "Holding 4f in the core leaves false steps in formation energy. Beyond La's own error against measurement, our sesquioxides in plain r²SCAN are bound too weakly by 0.4 eV for each Pr, 0.25 for Nd and 0.1 for Sm, and too strongly by up to 0.1 for Tb to Er and 0.2 for Tm.", "The steps are smaller in alloys. The energy above competing phases mostly cancels these steps. A frozen 4f shell overstates the lanthanides' contraction. In our r²SCAN tests against measured cells, insulators' volumes were typically 2% too large with Pr or Nd and 1 to 2% too small with Dy to Tm, against 0.5% too large with Y, La or Lu.", "Our PAW files hold the 4f electrons of Sm in the core, as those of a trivalent ion, so its 4f moments and levels are left out unless a method treats that shell by name."]}, "notes": ["Sm is calculated as trivalent, with its 4f electrons held in the core, so their moment and levels are left out. Its PAW file is pslibrary's, regenerated by Quantum ESPRESSO 7.5's atomic code with an added f projector that was set by agreement with VASP.", "Holding 4f in the core leaves false steps in formation energy. Beyond La's own error against measurement, our sesquioxides in plain r²SCAN are bound too weakly by 0.4 eV for each Pr, 0.25 for Nd and 0.1 for Sm, and too strongly by up to 0.1 for Tb to Er and 0.2 for Tm. Gd's and Lu's, with 4f in the valence, are 0.15 and 0.2 too weak on that scale. The steps are smaller in alloys. The energy above competing phases mostly cancels these steps. A frozen 4f shell overstates the lanthanides' contraction. In our r²SCAN tests against measured cells, insulators' volumes were typically 2% too large with Pr or Nd and 1 to 2% too small with Dy to Tm, against 0.5% too large with Y, La or Lu. Sm's empty 4f level may really lie below the conduction band, and narrow the gap."], "values": {"volume_Å3_per_atom": 28.16, "density_g_per_cm3": 2.84, "band_gap_eV": 2.1, "least_direct_gap_eV": 2.23, "magnetic_order_without_4f_moments": "none"}, "structure": {"cell": {"a": 10.464, "b": 18.992, "c": 8.915, "beta": 117.13}, "sites": [["K", "4a", 0, 0, 0], ["K", "4e", 0, 0.2404, 0.25], ["K", "4e", 0, 0.4952, 0.25], ["Sm", "4e", 0, 0.7434, 0.25], ["As", "8f", 0.2185, 0.3765, 0.1029], ["S", "8f", 0.0118, 0.3564, 0.5203], ["S", "8f", 0.1836, 0.1768, 0.6541], ["S", "8f", 0.2004, 0.1722, 0.0584], ["S", "8f", 0.2462, 0.0126, 0.8724]], "relaxed_in": "r²SCAN", "starting_structure": "a measured one from the Crystallography Open Database", "before_relaxation": {"space_group": "C2/c", "cell": {"a": 10.374, "b": 18.823, "c": 8.848, "beta": 117.01}, "sites": [["K", "4a", 0, 0, 0], ["K", "4e", 0, 0.2362, 0.25], ["K", "4e", 0, 0.495, 0.25], ["Sm", "4e", 0, 0.743, 0.25], ["As", "8f", 0.218, 0.3769, 0.104], ["S", "8f", 0.0129, 0.3562, 0.5177], ["S", "8f", 0.1835, 0.1768, 0.6524], ["S", "8f", 0.2008, 0.1718, 0.0593], ["S", "8f", 0.2461, 0.0115, 0.8716]]}}, "measured": ["Measured at 220 K: a = 10.374 Å, b = 18.823 Å, c = 8.848 Å and β = 117.01° (Wu et al., Inorganic Chemistry, 2006; COD 4332844). The relaxed volume is 2.4% larger. In the measured cell, the relaxed fractional coordinates put every atom within 0.08 Å of its measured place."], "notes_on_the_results": {"notes": ["Relaxed K₃SmAs₂S₈: space group C2/c, 28 atoms in the primitive cell, 28.16 Å³ per atom, 2.84 g/cm³", "Neighbours: K1 has 8 S (4 at 3.15 to 3.27 and 4 at 3.79 to 3.80 Å). K2 and K3 have 8 S at 3.22 to 3.54 Å. Sm has 8 S at 2.83 to 3.11 Å. As has 4 S (1 at 2.13 and 3 at 2.18 Å) [AsS₄ tetrahedron, angles 105 to 113°]. S1 and S2 have 1 As at 2.18 Å, 1 Sm at 2.83 to 2.87 Å and 3 K at 3.23 to 3.80 Å. S3 has 1 As at 2.18 Å, 2 Sm at 3.04 and 3.11 Å and 2 K at 3.50 and 3.79 Å. S4 has 1 As at 2.13 Å and 4 K at 3.15 to 3.30 Å. The shortest K–As distance is 3.81 Å.", "DFT ends in this structure both from the starting structure and from a learned potential's guess.", "Formation energy: −1.087 eV per atom, from bcc K (space group Im-3m), rhombohedral Sm (space group R-3m), black As (space group Cmce, not its usual form) and orthorhombic S₈ (space group Fddd).", "Magnetism: no moments survive from a start with parallel spins. Sm's 4f moment is left out, since its 4f electrons are held in the core.", "Band gap (r²SCAN): 2.10 eV, indirect, from the zone-boundary point k = (0, 1, 0) to Γ. The least direct gap is 2.23 eV, at the zone-boundary point k = (0, 1, 0). Here k is in the reciprocal axes of the conventional cell."]}, "run_times": {"this_calculation": ["The learned potential PET-OMat, first guess at the structure, which DFT may not use (28 atoms): 13 s on 4 vCPUs (AMD EPYC).", "Our DFT code, r²SCAN single point, 3 runs (28 atoms): from 17 s (16 k-points, spin-polarised) to 17 s (48 k-points) on 16 vCPUs (AMD EPYC), summing to 51 s.", "Our DFT code, r²SCAN relaxation, 2 runs (28 atoms, 6 steps): 16 s (12 k-points) and 18 s (16 k-points) on 16 vCPUs (AMD EPYC).", "Our DFT code, r²SCAN single point with band energies, 2 runs (28 atoms, 16 k-points): 12 s (bands at 10 k-points) and 16 s (bands at 44 k-points) on 16 vCPUs (AMD EPYC).", "Together these used 31 vCPU-minutes."]}}